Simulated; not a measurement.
{"formula": "K3VO3S", "space_group": "P2_1/m", "property": "elastic stiffness", "method": {"name": "r²SCAN, from the stresses under strains of about 1% with the atoms relaxed, at 0 K", "program": "dft", "known_error": "In our tests of r²SCAN on semiconductors and insulators without moments, the bulk modulus was typically 6% from the measured one (167 crystals), and the shear modulus 4%, mostly too high (57)."}, "notes": ["The constants are the independent ones, in Voigt's notation, with x along a and y in the plane of a and b.", "The first three moduli are a polycrystal's, as Hill's means of Reuss's and Voigt's bounds, and they give the sound speeds and the Debye temperature. The hydrostatic bulk modulus is a single crystal's, in the limit of zero pressure. The minimum conductivity is Cahill's estimate of what vibrations alone would carry in the same solid fully disordered, at high temperature, and isn't the crystal's.", "An elastically stable crystal can still have unstable vibrations.", "The remaining notes are on the crystal's structure and ground state.", "In a chromate or an alkali metal's vanadate, the gap in r²SCAN can be too wide, as four were by 15 to 23% in our tests."], "values": {"bulk_modulus_GPa": 24.6, "shear_modulus_GPa": 15.3, "young_modulus_GPa": 38.1, "poisson_ratio": 0.24, "elastically_stable": true, "elastic_constants_GPa": {"C11": 28.1, "C12": 10.0, "C13": 17.2, "C22": 57.9, "C23": 21.3, "C33": 60.6, "C44": 19.3, "C55": 16.5, "C66": 12.6, "C15": 4.7, "C25": -0.2, "C35": -0.3, "C46": -1.8}, "density_g_per_cm3": 2.49, "hydrostatic_bulk_modulus_GPa": 22.0, "bulk_modulus_bounds_GPa": [22.0, 27.1], "shear_modulus_bounds_GPa": [14.5, 16.2], "universal_anisotropy_index": 0.83, "bulk_over_shear_modulus": 1.6, "young_moduli_along_x_y_z_GPa": [21.5, 49.7, 45.4], "linear_compressibilities_along_x_y_z_per_TPa": [30.8, 10.4, 4.04], "longitudinal_sound_speed_km_per_s": 4.25, "transverse_sound_speed_km_per_s": 2.48, "mean_sound_speed_km_per_s": 2.75, "debye_temperature_K": 299, "minimum_lattice_thermal_conductivity_W_per_m_K": 0.68}, "structure": {"cell": {"a": 6.595, "b": 5.872, "c": 8.77, "beta": 103.12}, "sites": [["K", "2e", 0.1865, 0.25, 0.0313], ["K", "2e", 0.2551, 0.25, 0.4996], ["K", "2e", 0.7194, 0.25, 0.223], ["V", "2e", 0.8019, 0.25, 0.709], ["O", "2e", 0.6891, 0.25, 0.5157], ["O", "4f", 0.0485, 0.5161, 0.2425], ["S", "2e", 0.5556, 0.25, 0.8475]], "relaxed_in": "r²SCAN", "starting_structure": "a calculated one from the Materials Project"}, "ground_state": {"method": "r²SCAN", "program": "dft", "energy_above_hull_meV_per_atom": 0, "magnetic_order": "none"}, "run_times": {"this_property": ["r²SCAN relaxation in a fixed cell for the elastic constants, 9 runs (16 atoms, 60 k-points): from 11 s to 19 s (both of those: 5 steps) on 16 vCPUs (AMD EPYC), summing to 2.3 min."]}}